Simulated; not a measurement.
{"formula": "BaCrSi4O10", "space_group": "P4/ncc", "property": "electronic permittivity and Born charges", "method": {"name": "HSE06 perturbation theory, with the ions held, on the structure from r²SCAN+U (U = 1 eV on Cr), in its magnetic order", "program": "dft", "known_error": "In our tests of HSE06 on 15 magnetic insulators, beside four in which it gave no value or didn't finish, the electronic permittivity was typically 6% from the measured one, and no crystal's mean error was much over 10%, except in two compounds of Eu, whose values were 20 and 51% too high."}, "notes": ["The indices and the reflectance, at normal incidence, hold well below the gap and above the vibrations, and the polarisability is by Clausius and Mossotti's relation. A single permittivity is a mean over directions, and the single index and the reflectance follow from the mean electronic permittivity. The principal indices are listed lowest first, and the birefringence is their spread.", "Tensors have x along a and y in the plane of a and b, and a Born tensor is that of the atom at its site's listed position, with a row for each direction of the field. An element's sites are numbered in the structure's order.", "The structure's stability wasn't tested in HSE06.", "The remaining notes are on the crystal's structure and ground state.", "In our tests on oxides, the gap in r²SCAN with a U missed measured ones by 0.5 eV on average, and was about as often too wide as too narrow.", "r²SCAN+U can choose the wrong magnetic order, or give one to a crystal that really has none."], "caution": "The crystal's structure or ground state is in some doubt; see the notes after the results.", "structure": {"origin_choice": 2, "cell": {"a": 7.546, "c": 16.19}, "sites": [["Ba", "4b", 0.75, 0.25, 0], ["Cr", "4c", 0.25, 0.25, 0.0924], ["Si", "16g", 0.0174, 0.0664, 0.3456], ["O", "8f", 0.5285, 0.4715, 0.25], ["O", "16g", 0.0035, 0.2206, 0.8631], ["O", "16g", 0.0235, 0.1139, 0.0903]], "relaxed_in": "r²SCAN+U (U = 1 eV on Cr)", "starting_structure": "a measured one from the Crystallography Open Database"}, "values": {"electronic_permittivity": 2.57, "refractive_index": 1.6, "principal_refractive_indices": [1.598, 1.607, 1.607], "birefringence": 0.009, "reflectance_below_the_gap": 0.054, "electronic_polarisability_Å3_per_formula_unit": 18.9, "electronic_permittivity_tensor": [[2.58, 0, 0], [0, 2.58, 0], [0, 0, 2.55]], "born_charges_e": [{"site": "Ba", "mean": 2.66, "tensor": [[2.6, -0.01, 0], [0.01, 2.6, 0], [0, 0, 2.8]]}, {"site": "Cr", "mean": 1.94, "tensor": [[2.6, -0.01, 0], [0.01, 2.6, 0], [0, 0, 0.62]]}, {"site": "Si", "mean": 3.36, "tensor": [[3.4, 0.03, -0.03], [0.07, 3.27, 0.04], [0.02, 0.05, 3.41]]}, {"site": "O1", "mean": -1.82, "tensor": [[-1.17, -0.14, 0.42], [-0.14, -1.17, 0.42], [0.33, 0.33, -3.11]]}, {"site": "O2", "mean": -1.86, "tensor": [[-1.29, 0.22, 0.21], [0.24, -3.0, -0.01], [0.18, -0.02, -1.29]]}, {"site": "O3", "mean": -1.74, "tensor": [[-2.05, -0.43, 0.07], [-0.41, -1.75, 0.4], [0, 0.35, -1.43]]}]}, "ground_state": {"method": "r²SCAN+U", "program": "dft", "energy_above_hull_meV_per_atom": 6, "magnetic_order": "antiferromagnetic", "kind_of_order_is_decided_in_this_method": false}, "notes_on_the_results": {"notes": ["The remaining notes are on the crystal's structure and ground state.", "The magnetic order is undecided, since the lowest states are too close to rank with confidence.", "The gap depends on the order: in r²SCAN+U and on the same k-points, another state, with a net moment of 4.0 μB per formula unit, has a gap that is 0.21 eV narrower."]}, "run_times": {"this_property": ["HSE06 single point (64 atoms, 4 k-points, spin-polarised): 9.6 min on 16 vCPUs (AMD EPYC).", "HSE06 DFPT permittivity and Born charges with their ground state (64 atoms, 4 k-points, further k-points of its own for the field's response, spin-polarised): 5.7 min on 32 vCPUs (AMD EPYC).", "Together these used 5.6 vCPU-hours."]}}